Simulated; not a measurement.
{"formula": "La3Ni", "space_group": "Pnma", "property": "magnetic ground state among collinear orders", "method": {"name": "r²SCAN", "program": "dft", "known_error": "On metals with no moment on V to Ni or in an f shell in our tests, it told rightly whether a magnet has a net moment or is an antiferromagnet in 4 of 7, gave moments to 7 of 18 that have no magnetic order, and made weak magnets' moments several times too large. Its competing phases and elements may have used one too. Put on one zero, their energies agreed within 0.13 meV per atom in nine of ten, but about one magnetic run in fifty ended in another state."}, "notes": ["The moments are spins alone, and a site's is that within a sphere whose radius is about 0.4 of its atom's shortest bond.", "A label such as La1 counts that element's sites, in the structure's order.", "The polarisation is averaged over about 0.1 eV."], "caution": "Some of these results are doubtful; see the notes after them.", "values": {"magnetic_order": "ferromagnetic", "kind_of_order_is_decided_in_this_method": false, "net_moment_μB_per_formula_unit": 0.37, "magnetisation_T": 0.036, "site_moments_μB": {"La1": 0.04, "La2": 0.03}, "spin_polarisation_at_fermi_level_percent": 12, "list_of_orders": [{"order": "parallel spins", "energy_meV_per_magnetic_atom": 0}, {"order": "no moments", "energy_meV_per_magnetic_atom": 1.6}]}, "structure": {"cell": {"a": 7.104, "b": 10.273, "c": 6.686}, "sites": [["La", "4c", 0.0429, 0.25, 0.1433], ["La", "8d", 0.1615, 0.0695, 0.6754], ["Ni", "4c", 0.379, 0.25, 0.9331]], "relaxed_in": "r²SCAN", "starting_structure": "a calculated one from the Materials Project"}, "ground_state": {"method": "r²SCAN", "program": "dft", "energy_above_hull_meV_per_atom": 0}, "notes_on_the_results": {"notes": ["By their coarse meshes of k-points, the list's energies can be several meV off.", "The magnetic order is undecided, since the lowest states are too close to rank with confidence. One of them has no moments, and the values are for another. DFT often gives a metal weak moments that the real one lacks, so this one's may not be real.", "This is the lowest state found from 11 collinear starts. The list's distances and energies, per La, are from rougher runs with fewer k-points, on the structure relaxed from parallel spins. With the two compared states relaxed and with the full k-points, the best other state lies 0.2 meV per La higher. Most of the moment lies outside the spheres of the atoms that count as magnetic, so these energies aren't couplings between those atoms' spins."]}}